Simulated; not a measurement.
{"title": "Diffusion of Ca through Al, by vacancies", "series": ["Ca in elemental metals, on the host's site", "Guests in Al, on the host's site"], "method": "Plane-wave PAW DFT in our DFT code, in a neutral periodic cell of the ideal crystal, of fixed size, at 0 K, with no zero-point energy or spin–orbit coupling. The learned potential PET-MAD-S 1.6 proposed starting structures, and gives none of the values. r²SCAN relaxed them with quicker settings: a 2×2×2 k-mesh, a smearing of 0.2 eV, coarser grids, larger cores for a host's late metals, and plane waves that fade out around 390 eV. r²SCAN's energies are single points at those structures, on a 9×9×9 mesh (interpolated from a coarser one) with that cutoff at 390 eV and a search for lower electronic and magnetic states, and are extrapolated from a smearing of 0.1 eV to none. PBEsol, RPBE and optB86b-vdW gave single points on the coarse mesh, with spin only where r²SCAN has moments and with those structures stretched to each one's own lattice, and take r²SCAN's correction for the mesh.", "search": "The potential found 3 forms and tried 27 paths between them. r²SCAN then made 4 relaxations, screened the saddles that could matter by single points, and made 3 climbing-image elastic bands, from bent starts. No saddle's vibrations were calculated. The search allows one vacancy, within 5.1 Å of the guest, and at most one host atom on a wrong site, so it leaves out clusters of vacancies. This is diffusion through the perfect lattice, while in a real film grain boundaries are often much faster.", "definitions": "The migration barrier is the highest saddle of the lowest path found on which the guest can travel without end, over the defect's lowest form. The pair has to travel as a whole, so the vacancy must also get round the guest, or leave it and come back. A binding energy is positive where the two attract. The activation energies are the highest saddle over the lone guest on its site, with and without the cost of making the vacancy, and hold at low temperature while few guests are paired. But where a vacancy costs less than the binding energy, most guests on these sites are paired in equilibrium, so the one with equilibrium vacancies counts from the pair, and equals the migration barrier. Clusters aren't allowed for. A guest that prefers another sort of site has to pay that difference too. A removed host atom joins the host. A relaxation volume is by how much the defect would swell a free crystal, and directions are on the conventional cell's three axes.", "known_errors": "Against measurements, the main method's activation energies were 7% off on average (0.23 eV, and at worst 32% too low, for Pt in Pt) for self-diffusion in 9 metals, and 6% off on average (0.22 eV, and at worst 17% too high, for Al in Zr) for 14 solutes in Ni, W, Ti and Zr. Differences between guests in one host were off by 0.28 eV, which is 74% of their mean size, and 10 of the 11 over 0.3 eV had the right sign. That misses our mark for the differences. The barrier wasn't checked apart from the other terms. In tests, a final mesh 1.6 times as dense moved 9 barriers by 0.01 eV on average (0.4% of their size, and 0.03 eV at most), and 21 vacancies' formation energies by 0.03 eV on average (1.4% of their size, and 0.13 eV at most). Cells of twice the size moved 14 barriers by 0.09 eV on average (3.0% of their size, and 0.39 eV at most), and 12 vacancies' formation energies by 0.07 eV on average (2.3% of their size, and 0.29 eV at most). VASP in our DFT code's place moved 7 barriers by 0.01 eV on average (0.3% of their size, and 0.02 eV at most), and 4 vacancies' formation energies by 0.01 eV on average (0.3% of their size, and 0.02 eV at most). The search can miss a lower path or form. Of 53 routes that a test searched again, twice as hard and with other potentials, 4 ended with a saddle or a resting form over 0.1 eV lower, and 2 with one that much higher, by up to 23% of the barrier. Binding energies are less sure in proportion. The denser mesh moved 7 of them by 0.03 eV on average (9% of their size, and 0.06 eV at most), and the larger cells moved 10 by 0.04 eV (10%, and 0.14 eV at most).", "host": {"name": "Al", "structure": "face-centred cubic", "space_group": "Fm-3m (225)", "r²SCAN lattice constants, Å": [3.995, 3.995, 3.995], "r²SCAN bulk modulus, GPa": 91, "supercell": "108 sites, at least 11.98 Å from their images"}, "values": {"migration barrier, eV": {"r²SCAN": 0.72, "PBEsol": 0.58, "RPBE": 0.57, "optB86b-vdW": 0.51}, "vacancy's formation energy, eV": {"r²SCAN": 0.73, "PBEsol": 0.69, "RPBE": 0.55, "optB86b-vdW": 0.52}, "activation energy with equilibrium vacancies, eV": {"r²SCAN": 1.16, "PBEsol": 1.08, "RPBE": 0.88, "optB86b-vdW": 0.86}, "binding energy of the lowest pair, eV": {"r²SCAN": 0.29, "PBEsol": 0.2, "RPBE": 0.23, "optB86b-vdW": 0.17}, "activation energy at a fixed concentration of vacancies, eV": {"r²SCAN": 0.43, "PBEsol": 0.38, "RPBE": 0.34, "optB86b-vdW": 0.33}, "r²SCAN binding energy of a pair 4.89 Å apart, partly with the quicker settings, eV": 0.01, "the path's highest hop that moves the guest": {"in which": "the guest moves 1.94 Å", "its top over the lowest pair, eV": {"r²SCAN": 0.21, "PBEsol": 0.19, "RPBE": 0.15, "optB86b-vdW": 0.16}}, "directions": "That barrier is for travel in all three dimensions.", "agreement": "r²SCAN, PBEsol, RPBE and optB86b-vdW put the migration barrier from 0.51 to 0.72 eV, a spread of 29% of r²SCAN's value."}, "rates": {"about": "Each is log₁₀ of a rate in s⁻¹, as ν exp(−E/kT) with that functional's energy. ν is 4.2 THz, the frequency in a sine-shaped well of the limiting hop's r²SCAN height, length and mass. That leaves out the entropy and the number of equivalent hops, which can add two or more decades, and an error of 0.1 eV is 0.75 decades at 400 °C.", "one pair's passages over the highest saddle": {"100 °C": {"r²SCAN": 2.9, "PBEsol": 4.8, "RPBE": 5.0, "optB86b-vdW": 5.8}, "400 °C": {"r²SCAN": 7.2, "PBEsol": 8.3, "RPBE": 8.4, "optB86b-vdW": 8.8}, "800 °C": {"r²SCAN": 9.3, "PBEsol": 9.9, "RPBE": 10.0, "optB86b-vdW": 10.2}}, "one guest atom's, with equilibrium vacancies": {"100 °C": {"r²SCAN": -3.0, "PBEsol": -1.9, "RPBE": 0.7, "optB86b-vdW": 1.1}, "400 °C": {"r²SCAN": 3.9, "PBEsol": 4.6, "RPBE": 6.0, "optB86b-vdW": 6.2}, "800 °C": {"r²SCAN": 7.2, "PBEsol": 7.6, "RPBE": 8.5, "optB86b-vdW": 8.6}}}, "the lowest form, in r²SCAN": {"form": "The guest is on a site of Al, 0.44 Å from its centre. Empty site: Al (2.4 Å from the guest).", "guest's nearest atoms' distances, Å": {"Al": [2.89, 2.89, 2.89, 2.89, 2.98, 2.98, 3.08, 3.08, 3.09, 3.09, 3.21, 3.57, 3.57]}, "guest's moment, μB": 0.0, "relaxation volume, Å³": 13.1, "atoms around the guest (x y z from it, Å)": "Al 1.82 2.21 -0.38; Al -0.38 2.21 1.82; Al 1.82 -2.21 -0.38; Al -0.38 -2.21 1.82; Al 1.74 0.00 -2.42; Al -2.42 0.00 1.74; Al -0.28 2.00 -2.33; Al -2.33 2.00 -0.28; Al -0.28 -2.01 -2.33; Al -2.33 -2.01 -0.28; Al -2.27 0.00 -2.27"}, "the highest saddle, in r²SCAN": {"on a hop in which": "an atom of Al moves 2.69 Å", "that atom's nearest atoms' distances, Å": {"Al": [2.58, 2.6, 2.6, 2.61, 3.07, 3.09, 3.1, 3.15], "Ca": [3.32]}, "guest's nearest atoms' distances, Å": {"Al": [2.89, 2.9, 2.9, 2.91, 2.98, 2.98, 3.05, 3.06, 3.06, 3.07, 3.16, 3.32, 3.63, 3.7]}, "guest's moment, μB": 0.0, "relaxation volume, Å³": 16.6, "atoms around the guest (x y z from it, Å)": "Al 1.89 2.17 -0.28; Al -0.33 -2.21 1.84; Al -0.44 2.20 1.84; Al 1.87 -2.20 -0.33; Al -2.39 -0.02 1.77; Al 1.81 0.00 -2.37; Al -0.21 2.01 -2.29; Al -2.29 2.01 -0.26; Al -2.27 -2.03 -0.25; Al -0.22 -2.03 -2.30; Al -2.22 -0.01 -2.25; Al 1.74 1.00 2.64"}, "path": {"about": "Energies here are r²SCAN's with the quicker settings, over form A, which is the lowest with the final ones. These hops can be repeated without end, and each round advances the guest by 1.41 Å along [0 1 1] on average.", "forms": {"A": {"energy, eV": 0.0, "form": "The guest is on a site of Al, 0.44 Å from its centre. Empty site: Al (2.4 Å from the guest)."}, "B": {"energy, eV": 0.28, "form": "The guest is on a site of Al, 0.03 Å from its centre. Empty site: Al (4.9 Å from the guest)."}}, "hops": [{"from": "A", "to": "B", "in which": "an atom of Al moves 2.69 Å", "top, eV": 0.71}, {"from": "B", "to": "A", "in which": "an atom of Al moves 2.69 Å", "top, eV": 0.71}, {"from": "A", "to": "A", "in which": "the guest moves 1.94 Å", "top, eV": 0.24}]}, "run_times": ["r²SCAN relaxation of the perfect supercell, in our DFT code (108 atoms): 19 s on 16 vCPUs (AMD EPYC).", "r²SCAN single points at the full cutoff, on the fine mesh with a search for lower electronic states, and on the coarse mesh, in our DFT code, 7 runs (107 to 108 atoms): 16 to 25 s each on one H100.", "single points in PBEsol, RPBE, optB86b-vdW, in our DFT code, 4 runs (107 to 108 atoms): 7 to 16 s each on one H100.", "relaxations of a reference crystal or molecule in each functional, in our DFT code, 4 runs (1 to 4 atoms): 5 to 22 s each on 8 vCPUs (AMD EPYC, Intel Xeon, Intel Xeon 6975P-C).", "a search for forms and paths with the learned potential PET-MAD-S 1.6, which only proposes structures (107 atoms): 376 s on 8 vCPUs (AMD EPYC).", "a stretch of the search for the lowest path, which is many r²SCAN relaxations and elastic bands, in our DFT code (107 atoms): 49 s on one H100.", "a search for single sites' forms with the learned potential PET-MAD-S 1.6, which only proposes structures, 2 runs (107 to 108 atoms): 71 to 176 s each on 4 vCPUs (AMD EPYC).", "r²SCAN relaxations of one site, in our DFT code, 2 runs (107 to 108 atoms): 16 to 21 s each on 8 vCPUs (AMD EPYC, AMD EPYC 9755)."]}